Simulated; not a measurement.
{"formula": "LiInBr2", "space_group": "Pnma", "property": "orbital make-up of the electronic states", "method": {"name": "r²SCAN+rVV10, with Löwdin's projections of the states", "program": "our DFT code", "known_error": "In our tests on 61 crystals, our DFT code and VASP agreed within 0.05 eV on a centre and 1 point on a share nine times in ten, but another choice of orbitals often changes a share by 10 to 60% of itself, and typically moves a centre by 0.1 eV, or by 0.3 for an early metal's d and 0.7 for a metal's p."}, "notes": ["Our DFT code projects the states on free atoms' orbitals, made orthogonal by Löwdin's method, and our own script averages over energy, so counts and shares are approximate.", "A shell's centre is the mean energy of the middle 80% of its filled states, over all its element's atoms, and its marks are the means around their 10% and 90% points. Its count includes its share of the bonds, so a formally empty shell has one too.", "Energies are from the valence-band top, and states are counted down to −17 eV. A shell may have gaps between its marks, so its centre is a mean and needn't be a level. Weight in a distant band can pull a mark far out, and the centre too.", "The shares of the highest filled and the lowest empty state are means over any states that are degenerate with them. Those within 0.3 eV can differ, since a flatter band nearby can outweigh that state.", "The rest of the states lies in shells that aren't named, such as most elements' outer s, or in no orbital, as between the atoms. Most metals' empty p shells aren't projected on, so their neighbours' counts and shares take in part of that weight.", "These states are calculated without spin–orbit coupling, which would split Br 4p and In 5p.", "The remaining notes are on the crystal's structure and ground state.", "The gap of a halide in r²SCAN+rVV10 is typically 25 to 35% too narrow, by our tests."], "caution": "The crystal's structure or ground state is in some doubt; see the notes after the results.", "values": {"filled_shells": {"In 5s": {"electrons_per_atom": 1.9, "centre_eV": -2.46, "lower_mark_eV": -4.7, "upper_mark_eV": -0.3}, "In 5p": {"electrons_per_atom": 0.9, "centre_eV": null, "lower_mark_eV": null, "upper_mark_eV": -1.0}, "Br 4p": {"electrons_per_atom": 5.5, "centre_eV": -2.31, "lower_mark_eV": -3.9, "upper_mark_eV": -1.1}}, "shares_within_0.3_eV_of_the_valence_band_top_percent": {"Br 4p": 48, "In 5s": 45, "In 5p": 6, "the rest": 1}, "shares_within_0.3_eV_of_the_conduction_band_bottom_percent": {"In 5p": 80, "Br 4p": 8, "In 5s": 1, "the rest": 12}, "shares_of_the_highest_filled_state_percent": {"Br 4p": 47, "In 5s": 46, "In 5p": 7, "the rest": 1}, "shares_of_the_lowest_empty_state_percent": {"In 5p": 79, "Br 4p": 8, "the rest": 13}}, "structure": {"cell": {"a": 7.556, "b": 5.061, "c": 11.364}, "sites": [["Li", "4c", 0.0985, 0.25, 0.0945], ["In", "4c", 0.3494, 0.25, 0.8387], ["Br", "4c", 0.342, 0.25, 0.5628], ["Br", "4c", 0.4161, 0.25, 0.2196]], "relaxed_in": "r²SCAN+rVV10", "starting_structure": "a calculated one from the Alexandria database"}, "ground_state": {"method": "r²SCAN+rVV10", "program": "our DFT code", "energy_above_hull_meV_per_atom": 55, "magnetic_order": "none"}, "notes_on_the_results": {"notes": ["Part of In 5p lies far down, among the s bands, which pull its lower mark down to −14.5 eV, and can pull its centre too, which comes out at −4.03 eV, so neither is given as a value.", "The remaining notes are on the crystal's structure and ground state.", "The crystal's relaxation moved far from the starting structure.", "The crystal's relaxation began in space group Pna2_1 with 16 atoms in the primitive cell, and ended within 0.03 Å of the higher symmetry of space group Pnma."]}, "run_times": {"this_property": ["Our DFT code, r²SCAN+rVV10 single point with density of states (16 atoms, 60 k-points, 440-point k-mesh for the density of states): 84 s on 16 vCPUs (Intel Xeon)."]}}